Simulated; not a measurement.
{"formula": "Fe4Pd5Au", "space_group": "P4/mmm", "property": "magnetic ground state among collinear orders", "method": {"name": "r²SCAN", "program": "dft", "known_error": "On metals of V to Ni other than oxides and halides in our tests, it told rightly whether a magnet has a net moment or is an antiferromagnet in 82 of 96, made strong magnets' net moments 14% too large on average, and gave moments to 13 of 22 that have no magnetic order. Its competing phases and elements may have used any of our builds. Put on one zero, their energies agreed within 0.13 meV per atom in nine of ten, but about one magnetic run in fifty ended in another state."}, "notes": ["The moments are spins alone, and a site's is that within a sphere whose radius is about 0.4 of its atom's shortest bond.", "A label such as Fe1 counts that element's sites, in the structure's order.", "The values with spin–orbit coupling rest on a further run, with no atom moved and the spins started along c. All the others leave it out.", "Moments that are too large can reverse the polarisation's sign, as they do in iron.", "r²SCAN puts the magnetic metals Cr, Fe and Co too low in energy beside many of their compounds, so one that has been made can seem unstable, most of all where that element is among its competing phases.", "In our tests r²SCAN made most magnetic metals' net moments too large, a few by over half. A weak moment can be several times too large, and even a large one may not be real."], "caution": "Some of these results are doubtful; see the notes after them.", "values": {"magnetic_order": "ferromagnetic", "kind_of_order_is_decided_in_this_method": false, "net_moment_μB_per_formula_unit": 14.3, "magnetisation_T": 1.17, "site_moments_μB": {"Fe1": 3.29, "Fe2": 3.31, "Pd1": 0.37, "Pd2": 0.38, "Pd3": 0.28}, "spin_polarisation_at_fermi_level_percent": -63, "with_spin_orbit": {"sizes_of_spin_moments_μB": {"Fe": 3.3, "Pd": 0.34}, "net_spin_moment_μB_per_formula_unit": 14.33}, "without_it_on_the_same_k_points": {"sizes_of_spin_moments_μB": {"Fe": 3.3, "Pd": 0.34}, "net_spin_moment_μB_per_formula_unit": 14.35}, "list_of_orders": [{"order": "spins opposed in none of the Fe1–Fe1 pairs at 2.74 Å, none at 3.69 Å, none of the Fe1–Fe2 pairs at 3.69 Å and all of the Fe2–Fe2 pairs at 7.89 Å", "energy_meV_per_magnetic_atom": -2.1}, {"order": "parallel spins", "energy_meV_per_magnetic_atom": 0}, {"order": "spins opposed in none of the Fe1–Fe1 pairs at 2.74 Å, none at 3.69 Å, half of the Fe1–Fe2 pairs at 3.69 Å and all of the Fe2–Fe2 pairs at 7.89 Å", "energy_meV_per_magnetic_atom": 13.4}, {"order": "spins opposed in all of the Fe1–Fe1 pairs at 2.74 Å, all at 3.69 Å, all of the Fe1–Fe2 pairs at 3.69 Å and all of the Fe2–Fe2 pairs at 7.89 Å", "energy_meV_per_magnetic_atom": 142}]}, "structure": {"cell": {"a": 2.74, "c": 18.966}, "sites": [["Fe", "2g", 0, 0, 0.0973], ["Fe", "2g", 0, 0, 0.2919], ["Pd", "1c", 0.5, 0.5, 0], ["Pd", "2h", 0.5, 0.5, 0.1944], ["Pd", "2h", 0.5, 0.5, 0.386], ["Au", "1b", 0, 0, 0.5]], "relaxed_in": "r²SCAN", "starting_structure": "a calculated one from the Alexandria database"}, "ground_state": {"method": "r²SCAN", "program": "dft", "energy_above_hull_meV_per_atom": 15}, "notes_on_the_results": {"notes": ["By their coarse meshes of k-points, the list's energies can be several meV off.", "The polarisation is averaged over about 0.1 eV, and is negative since it favours the minority spin.", "The magnetic order is undecided, since the lowest states are too close to rank with confidence. One of them has opposed spins and no net moment, and the values are for another.", "This is the lowest state found from 29 collinear starts. The list's distances and energies, per Fe, are from rougher runs with fewer k-points, on the structure relaxed from parallel spins. With the full k-points, and relaxed only where that promised a gain, the best other state lies 3.3 meV per Fe higher. The list leaves out further states, from +15.6 up."]}}